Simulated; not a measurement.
{"formula": "C15H5BBr6F2N2", "space_group": "C2/c", "property": "relaxed structure and formation energy", "method": {"name": "r²SCAN+rVV10", "program": "dft", "known_error": "On molecular and organic crystals with hydrogen in our tests, none with a Hubbard U, it put 14 formation energies 0.1 eV per atom below their measured enthalpies, and made volumes 5% too small, on average. Its competing phases and elements may have used any of our builds. Put on one zero, their energies agreed within 0.13 meV per atom in nine of ten, but about one magnetic run in fifty ended in another state."}, "notes": ["The hull is built from a list of measured and predicted phases of these elements, in the same method. Most of those were relaxed by a learned potential and then loosely by DFT, which in a few left the potential's cell as it was.", "The cohesive energy is relative to free atoms, and not to free molecules.", "An organic compound can lie far above the hull and still keep, since its bonds change only over high barriers.", "The groups are judged by their atoms' distances, and leave out bonds to metals.", "A label such as C1 counts that element's sites, in the structure's order.", "Our list of phases has no other structure of this formula, so none was compared."], "caution": "Some of these results are doubtful; see the notes after them.", "values": {"formation_energy_eV_per_atom": -0.164, "energy_above_hull_meV_per_atom": 280, "cohesive_energy_eV_per_atom": 5.13, "band_gap_eV": 1.63, "gap_is_direct": false, "least_direct_gap_eV": 1.67, "density_g_per_cm3": 2.6, "volume_Å3_per_atom": 15.28, "magnetic_order": "none", "covalent_groups_of_non_metals_per_formula_unit": {"C15H5BBr6F2N2": 1}, "dimensions_of_bonding": 0, "is_polar": false, "nearest_neighbours_Å": {"C–H": 1.08, "C–N": 1.34, "B–F": 1.38, "C–C": 1.39, "C–Br": 1.85}, "neighbours": {"C1 and C2": "3 C at 1.39 to 1.48 Å", "C3, C4 and C5": "1 H at 1.08 Å and 2 C at 1.39 Å (C–C–C 120°)", "C6": "1 N at 1.39 Å and 2 C at 1.40 and 1.42 Å", "C7": "1 N at 1.34 Å, 1 C at 1.40 Å (N–C–C 110°) and 1 Br at 1.85 Å", "C8 and C9": "2 C at 1.39 to 1.42 Å (107° apart) and 1 Br at 1.85 Å", "H1, H2 and H3": "1 C at 1.08 Å", "B": "2 F at 1.38 Å (110° apart) and 2 N at 1.55 Å", "N": "2 C at 1.34 and 1.39 Å (108° apart) and 1 B at 1.55 Å", "Br1, Br2 and Br3": "1 C at 1.85 Å", "F": "1 B at 1.38 Å"}, "lowest_mixture_of_other_formulas": [{"formula": "C", "share_of_atoms": 0.484}, {"formula": "NH4Br3", "space_group": "Pnma", "share_of_atoms": 0.194, "formation_energy_eV_per_atom": -0.467, "structure_is_by_analogy": true}, {"formula": "BNH3F3", "space_group": "Pbca", "share_of_atoms": 0.172, "formation_energy_eV_per_atom": -1.88, "structure_is_from": "the Materials Project"}, {"formula": "Br2", "share_of_atoms": 0.121}, {"formula": "BN", "space_group": "P6_3/mmc", "share_of_atoms": 0.021, "formation_energy_eV_per_atom": -1.409, "structure_is_from": "the Materials Project"}, {"formula": "N2", "space_group": "P4_2/mnm", "share_of_atoms": 0.008, "formation_energy_eV_per_atom": -0.047, "structure_is_from": "the Materials Project"}], "energy_above_that_mixture_meV_per_atom": 280}, "structure": {"cell": {"a": 13.275, "b": 18.723, "c": 7.631, "beta": 92.28}, "sites": [["C", "4e", 0, 0.1192, 0.25], ["C", "4e", 0, 0.1981, 0.25], ["C", "4e", 0, 0.3463, 0.25], ["C", "8f", 0.0221, 0.3092, 0.4047], ["C", "8f", 0.0222, 0.235, 0.4055], ["C", "8f", 0.0909, 0.0821, 0.2384], ["C", "8f", 0.1869, 0.0136, 0.7063], ["C", "8f", 0.1906, 0.1059, 0.2104], ["C", "8f", 0.25, 0.0457, 0.1889], ["H", "4e", 0, 0.4041, 0.25], ["H", "8f", 0.0397, 0.338, 0.5254], ["H", "8f", 0.0387, 0.2054, 0.5252], ["B", "4e", 0, 0.9578, 0.25], ["N", "8f", 0.0927, 0.0077, 0.2356], ["Br", "8f", 0.1138, 0.4572, 0.8553], ["Br", "8f", 0.2271, 0.1081, 0.6947], ["Br", "8f", 0.2411, 0.198, 0.1964], ["F", "8f", 0.0113, 0.0844, 0.8978]], "relaxed_in": "r²SCAN+rVV10", "before_relaxation": {"source": "a measured one from the Crystallography Open Database", "space_group": "C2/c", "cell": {"a": 13.367, "b": 18.949, "c": 7.849, "beta": 90.78}, "sites": [["C", "4e", 0, 0.1184, 0.25], ["C", "4e", 0, 0.1968, 0.25], ["C", "4e", 0, 0.3415, 0.25], ["C", "8f", 0.0164, 0.3058, 0.3989], ["C", "8f", 0.0169, 0.2331, 0.3995], ["C", "8f", 0.09, 0.082, 0.2357], ["C", "8f", 0.1863, 0.0123, 0.7056], ["C", "8f", 0.1897, 0.1047, 0.209], ["C", "8f", 0.2485, 0.0463, 0.1905], ["H", "4e", 0, 0.3906, 0.25], ["H", "8f", 0.0273, 0.3306, 0.4998], ["H", "8f", 0.0286, 0.2086, 0.5005], ["B", "4e", 0, 0.959, 0.25], ["N", "8f", 0.0917, 0.0084, 0.2327], ["Br", "8f", 0.1152, 0.4572, 0.8494], ["Br", "8f", 0.2263, 0.1056, 0.6944], ["Br", "8f", 0.2399, 0.1959, 0.196], ["F", "8f", 0.0105, 0.0818, 0.8924]]}}, "measured": ["Measured at an unlisted temperature: a = 13.367 Å, b = 18.949 Å, c = 7.849 Å and β = 90.78° (Journal of Organic Chemistry, 2011; COD 4026779). The relaxed volume is 4.7% smaller. In the measured cell, the relaxed fractional coordinates put every atom but H within 0.11 Å of its measured place, and every H within 0.30 Å. A measured place of H is often rough, above all where it was found with X-rays, which hardly see H and put it too near the atom that it is bonded to."], "notes_on_the_results": {"notes": ["DFT reaches this structure both by itself and after a learned potential has taken the relaxation's first steps. No distortion of lower symmetry was looked for, except any that an order of spins or orbitals brings, so the crystal may be unstable against one.", "The strongest bonds, judged by their lengths, form separate C₁₅H₅BN₂Br₆F₂ groups, and the shortest contact between those is H–F at 2.44 Å. Between atoms other than H it is C–F at 2.77 Å.", "The formation energy is relative to graphite, H₂ molecules, α-rhombohedral B, N₂ molecules, solid Br₂ and F₂ molecules.", "No moments survive from a start with parallel spins.", "The band gap is indirect, from a point near k = (0.56, 0, 0) to Γ. At their nearest, the two edges' k-points lie 0.26 Å⁻¹ apart. The least direct gap lies at a point near k = (0.48, 0, 0.03). Here k is in the reciprocal axes of the conventional cell.", "In our tests on crystals of molecules, so narrow a gap in r²SCAN+rVV10 was typically 25 to 40% narrower than HSE06's, which may itself be too narrow."]}, "run_times": {"relaxation_and_ground_state": ["The learned potential PET-MAD, first guess at the structure, which DFT may not use (62 atoms): 42 s on 4 vCPUs (AMD EPYC).", "r²SCAN+rVV10 single point, 2 runs (62 atoms, 12 k-points, spin-polarised): 26 to 28 s each on 16 vCPUs (Intel Xeon).", "r²SCAN+rVV10 relaxation, 5 runs (62 atoms): from 14 s (12 k-points, 2 steps) to 69 s (12 k-points, 12 steps) on 16 vCPUs (Intel Xeon), summing to 3.7 min.", "r²SCAN+rVV10 single point with band energies, 3 runs (62 atoms, 12 k-points): from 27 s (bands at 10 k-points) to 46 s (bands at 52 k-points) on 16 vCPUs (Intel Xeon), summing to 1.9 min.", "Together these used 1.8 vCPU-hours."]}}